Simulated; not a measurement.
{"formula": "Au", "space_group": "Fm-3m", "property": "the elastic constants, and the bulk, shear and Young's moduli", "method": {"name": "small strains, starting from the crystal as relaxed in OFR2", "program": "VASP 6.6.1", "run_in": "OFR2", "as_run": ["VASP strained the relaxed crystal, in OFR2."], "in_general": "The cell is strained slightly along each independent direction, its atoms are relaxed, and the elastic constants are read from the stresses, in the ground state's own method and magnetic order. The moduli are Hill's means for a dense polycrystal at 0 K. They say how a perfect crystal gives at first, and nothing of when it yields or breaks. Our DFT code, VASP or ABINIT gives the forces and stresses, and our own scripts fit the constants to them. Outside our DFT code they also relax the atoms, and they correct VASP's stress for its cutoff."}, "notes": ["VASP strained the relaxed crystal, in OFR2."], "values": {"bulk_modulus_in_GPa": 166, "shear_modulus_in_GPa": 19, "Young's_modulus_in_GPa": 56}, "structure": {"cell": {"a": 4.097}, "sites": [["Au", "4a", 0, 0, 0]], "relaxed_in": "OFR2", "starting_structure": "a measured one from the Crystallography Open Database"}, "notes_on_the_results": {"notes": ["Elastic constants in GPa (atoms relaxed under strains of about 2%): C₁₁ = 181, C₁₂ = 159, C₄₄ = 27.9.", "A polycrystal, by Hill's mean: bulk modulus 166 GPa, shear modulus 19.3 GPa, Young's modulus 55.8 GPa, Poisson's ratio 0.44."]}, "run_times": {"this_calculation": ["The learned potential PET-OMat, finite-difference Hessian to precondition DFT's relaxation, 2 runs (1 atom): 1 s each on 4 vCPUs (AMD EPYC).", "VASP, OFR2 relaxation in a fixed cell for the elastic constants, 2 runs (1 atom, 28×28×28 k-mesh, 1 step): 89 s to 3.3 min each on 16 vCPUs (AMD EPYC).", "Together these used 77 vCPU-minutes."]}}